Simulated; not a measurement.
{"film": "amorphous In–Ga–Zn oxide (In:Ga:Zn = 1:2:1)", "defect": "one H in an oxygen vacancy", "series": "Single H atoms in oxygen vacancies in amorphous In–Ga–Zn oxide (In:Ga:Zn = 1:2:1), from site to site", "method": "Plane-wave PAW DFT in our DFT code, at the one k-point (¼, ¼, ¼) and at the film's own fixed lattice. r²SCAN found the structures, with the middle of a smooth cutoff at 330 eV in the searches and then at 540 eV. HSE06, DD-PBE0 and HISS are single points at those structures, at 510 eV. DD-PBE0 has 1/ε∞ = 0.287 of exact exchange, by the film's calculated ε∞, and HISS is a double range-separated hybrid. An even number of electrons was relaxed without spin, and then tested for a lower magnetic state in r²SCAN, but in the hybrids only at saddles with a narrow gap. \"HSE06, relaxed\" is no single point, but has each structure converged again in HSE06. At each charge DFT relaxed starting structures about the site, and for a full shell that stayed there a learned potential proposed more. The lowest form at the site was taken, which needn't be the lowest in the cell. Where hops were searched, it then settled, step by step, into any lower minimum that it reaches with its electrons kept, either over less than 0.2 eV or, if that minimum is no hop away, by a way no higher than its lowest hop. Values are for the settled form unless they say otherwise. Only forms with the H on metal were searched, and a hydroxyl beside trapped electrons may lie lower. Further electrons count as the defect's if a metal within 4.2 Å of the H has a good share of them, so their trap may be a new bond beside it. Some starts at −1 moved metals or an O by 1 to 3 Å to make room for one, and how fast such a form arises is unknown. The learned potential followed up only the first round of those starts, and only where that gave a new or lower form. A formation energy has the Fermi level at the conduction edge, counts O from ½O₂ and H from ½H₂ at rest, and has Kumagai and Oba's correction for a charge's images. A level (q/q′) is the Fermi level at which those charges tie. Levels are counted from the same method's conduction edge in the perfect cell, with its atoms at rest, so a negative one is in the gap and a positive one in the band. That edge is at Γ, from a 2×2×2 mesh. Electrons that spread over more than a quarter of the atoms are the band's, and give no value. Atoms' shares and charges, lengths and harmonic wavenumbers are r²SCAN's. A free energy adds the ideal gas and three modes for each atom that comes or goes, and no other change in the film's vibrations or edges. To see whether the glass itself had relaxed, each full shell's form was undone, with any missing O put back in the best of up to 25 holes. A form one hop away wasn't, and may include such a gain. It's the end of one of the lowest few hops, and others may end lower. In, Ga and Zn count as bonded to O within 2.65, 2.35 and 2.5 Å, and to H within 2.45, 2.2 and 2.25. A bond to O is broken or made if it passes that by 0.15 Å on both sides. Coordinates are in Å from the O, the vacant site, the H or the middle of two H.", "film's_making": "The film is modelled by 8 cubic, periodic and stoichiometric cells of 171 atoms, with no surface and no hydrogen of their own. A learned potential cooled each from a melt, at 10 K/ps from 1,900 to 700 K, at no pressure. r²SCAN relaxed the cells to zero pressure, though a cube keeps a shear stress of about 1 GPa, and aged them: it put a vacancy (neutral, and +2) or a proton at each O, or a hydride beside each metal atom, relaxed, undid that and relaxed again, and kept any form that was over 0.04 eV lower with no O–O or metal–metal bond. A wider search can still find lower ones. A sputtered or ALD film isn't made so, and its structure may differ.", "known_errors": "At 34 sites r²SCAN's search was repeated with twice the effort and another seed. Of their 60 forms, 49 kept their energy within 0.05 eV. Seven came out lower, by up to 0.4 eV (about 30% of r²SCAN's gap), and four higher, by up to 0.75. Forms in five compositions were relaxed again in cells eight times as large, in r²SCAN at the lower cutoff and with no new search. Some bare vacancies then gave their electrons to the band, and fell by 0.4 to 1.5 eV (30% of r²SCAN's gap or more), so the small cell can hold forms that a film wouldn't. They were all three neutral ones whose filled level lay within 0.3 eV of the conduction edge, three of 13 from there to 0.7, and seven of nine at +1 within 0.6, but none of 13 deeper forms. With electrons kept at the defect, 39 levels moved by 0.05 eV (root mean square; 4% of that gap), and 81 formation energies by 0.06, but 20 others, in which more than five atoms move over 0.5 Å, by 0.18 (15%). At the same structures, 16 r²SCAN levels differed in VASP by 0.04 eV, and 40 formation energies by 0.07 (root mean squares; 3 and 5% of the gap). From each method's conduction edge, 29 levels lay on average 0.57 eV higher in r²SCAN than in the RPA with G₀W₀'s edge, and 0.40 higher in HSE06 (19 and 14% of G₀W₀'s gap). DD-PBE0's and HISS's differed from the RPA's by 2 and 5% of it (root mean squares), though their gaps are 17% wider. Those tests were made before starts that rearrange the film were added at −1. With about twice the starts, that form's energy then stayed within 0.05 eV at 11 of 16 sites, fell at two, by up to 0.7 eV (about half of r²SCAN's gap), and rose at three, by up to 0.5. In cells eight times as large, 20 forms with two electrons trapped beside one H were relaxed again too. Five of the nine whose filled level lay over r²SCAN's conduction edge or within 0.3 eV of it gave them to the band, but none of 11 deeper ones. With their electrons kept, their levels moved by 0.05 eV (root mean square; 3% of r²SCAN's gap). ", "lab_check": "We found no measured thermodynamic level or formation energy of this defect in an amorphous film, so those and their trends with composition are unchecked. In crystalline ZnO, r²SCAN makes H on an O site a shallow donor, as is observed. Five of hydrogen's harmonic wavenumbers in crystalline ZnO and In₂O₃ were 5.3% from measured ones in r²SCAN (root mean square, with the stretches' anharmonicity taken out), which just misses our bar of 5%. This defect's two were 8% low and 5% high. HSE06's gap of amorphous InGaZnO₄ is 21% under measured ones, and DD-PBE0's and HISS's are 8 to 9% over.", "cell": {"atoms": "In18 Ga36 Zn18 O99", "side_Å": 13.03, "film's_density_g/cm³": 5.66}, "site": "cell 5, site 151 (InGa2), an O that was chosen at random, apart from its cell's others", "that_O_in_the_perfect_film": {"its_metals_(and_how_many_O_each_has)": "Ga at 1.82 Å (4 O), Ga at 1.94 Å (4 O), In at 2.10 Å (5 O)", "Bader_charge_e": -1.32, "electron's_potential_energy_over_the_mean_at_O_eV": -0.41, "atoms_within_3.5_Å_xyz": "O 0.00 0.00 0.00; Ga -0.47 0.07 -1.76; Ga -0.72 -0.48 1.73; In 1.59 1.27 0.51; O 0.15 1.03 2.35; Zn 1.12 -2.41 0.50; O -0.05 -2.54 -1.03; O 0.30 -1.90 2.22; O -2.28 -0.24 -1.89; O -0.87 1.94 -2.10; O 2.75 -1.36 0.40; O -2.46 -1.06 1.67; O 0.70 -0.07 -3.14; O 2.79 0.71 -1.56; O 1.14 3.09 -0.31"}, "cell's_gap_eV": {"r²SCAN": 1.58, "HSE06": 2.73, "DD-PBE0": 3.8, "HISS": 3.62, "HSE06, relaxed": 2.77}, "calculated_static_permittivity_in_the_correction": 12.2, "charges": [{"charge": "+1", "starting_structures": "29", "hydrogen_is": "H on metal", "hydrogen": [{"nearest_O_Å": 2.594, "its_metals": "Ga at 1.61 Å (3 O), In at 2.00 Å (5 O)", "Bader_charge_e": -0.46}], "from_the_chosen_site_Å": 0.37, "film's_change": {"furthest_move": "In by 0.65 Å", "move_over_0.5_Å": "1 In", "bonds_broken": "1 In–O", "bonds_made": "2 In–O"}, "atoms_within_3.5_Å_xyz": "H 0.00 0.00 0.00; Ga -0.58 0.06 -1.50; In 1.53 1.04 0.74; O -0.11 0.83 2.45; O -0.17 -2.59 -0.67; Ga -0.96 -0.77 2.43; O 2.39 -1.22 0.71; O -1.04 1.88 -1.86; O -2.38 -0.33 -1.52; Zn 1.00 -2.58 0.86; O 0.57 -0.16 -2.86; O 2.64 0.66 -1.29; O 0.95 2.87 0.01; O 0.22 -2.06 2.62; Ga 3.10 -1.13 -1.02", "H's_wavenumbers_cm⁻¹": [1748, 897, 656], "formation_energy_eV": {"r²SCAN": 3.93, "HSE06": 4.08, "DD-PBE0": 4.58, "HISS": 4.77, "HSE06, relaxed": 4.1}, "of_which_the_images'_correction_in_r²SCAN_eV": 0.13, "a_lower_form_one_hop_away": {"hop": "from H on metal to a hydroxyl", "barrier_in_r²SCAN_eV": 1.22, "formation_energy_eV": {"r²SCAN": 3.45, "HSE06": 3.46, "DD-PBE0": 3.97, "HISS": 4.2, "HSE06, relaxed": 3.49}}, "to_add_for_a_free_energy_eV": {"for its O, against 0.2 bar of O₂": {"100 °C": -0.39}, "for its H, against 0.05 bar of H₂": {"100 °C": 0.32, "250 °C": 0.44}, "note": "Those two gases can't be in equilibrium together. In H₂, water sets a far lower potential for O, which wasn't calculated."}}, {"charge": "0", "starting_structures": "11, of which 1 gave electrons to the conduction band", "hydrogen_is": "H on metal", "hydrogen": [{"nearest_O_Å": 2.641, "its_metals": "Ga at 1.59 Å (3 O), In at 1.97 Å (5 O)", "Bader_charge_e": -0.45}], "trapped_electrons": {"of_the_highest_filled_level": "In with 4 O has 26% (and gains 0.39 e), Ga with 3 O has 21% (and gains 0.34 e)", "closest_of_those_metals": "In–Ga at 3.37 Å, against 3.41 in the perfect film"}, "from_the_chosen_site_Å": 0.46, "film's_change": {"furthest_move": "O by 2.42 Å", "move_over_0.5_Å": "1 O, 1 Zn, 1 In and 1 Ga", "bonds_broken": "2 In–O and 1 Zn–O", "bonds_made": "3 In–O, 1 Ga–O and 1 Zn–O"}, "trapped_electrons'_Kohn–Sham_level_eV": {"r²SCAN": -1.11, "HSE06": -1.76, "DD-PBE0": -2.74, "HISS": -2.41, "HSE06, relaxed": -1.69}, "formation_energy_eV": {"r²SCAN": 4.05, "HSE06": 4.04, "DD-PBE0": 4.11, "HISS": 4.42, "HSE06, relaxed": 4.04}}, {"charge": "−1", "starting_structures": "62, of which 2 went to another place or bonding and 1 trapped their charge elsewhere in the film", "hydrogen_is": "H on metal", "hydrogen": [{"nearest_O_Å": 2.66, "its_metals": "Ga at 1.59 Å (3 O), In at 1.95 Å (5 O)", "Bader_charge_e": -0.45}], "trapped_electrons": {"of_the_highest_filled_level": "In with 4 O has 22% (and gains 0.67 e), Ga with 3 O has 19% (and gains 0.55 e)", "closest_of_those_metals": "In–Ga at 2.71 Å, against 3.41 in the perfect film"}, "from_the_chosen_site_Å": 0.49, "film's_change": {"furthest_move": "O by 2.43 Å", "move_over_0.5_Å": "1 O, 1 Zn, 2 In and 1 Ga", "bonds_broken": "3 In–O and 1 Zn–O", "bonds_made": "3 In–O and 1 Zn–O"}, "atoms_within_3.5_Å_xyz": "H 0.00 0.00 0.00; Ga -0.68 0.06 -1.44; In 1.35 1.05 0.93; O -0.19 0.84 2.52; O -0.20 -2.57 -0.69; O 2.35 -1.19 0.80; Zn 0.90 -2.50 0.89; O -2.49 -0.29 -1.38; O -1.11 1.89 -1.84; O 0.43 -0.16 -2.83; O 2.53 0.68 -1.26; O 0.86 2.90 0.11; Ga -1.31 -0.75 2.62; O -0.01 -2.06 2.53; Ga 3.01 -1.07 -0.94; In -3.23 -0.92 0.72", "H's_wavenumbers_cm⁻¹": [1854, 906, 638], "trapped_electrons'_Kohn–Sham_level_eV": {"r²SCAN": -1.17, "HSE06": -1.9, "DD-PBE0": -2.87, "HISS": -2.53, "HSE06, relaxed": -1.91}, "formation_energy_eV": {"r²SCAN": 3.27, "HSE06": 2.95, "DD-PBE0": 2.58, "HISS": 3.01, "HSE06, relaxed": 2.92}, "of_which_the_images'_correction_in_r²SCAN_eV": 0.1, "to_add_for_a_free_energy_eV": {"for its O, against 0.2 bar of O₂": {"100 °C": -0.39}, "for its H, against 0.05 bar of H₂": {"100 °C": 0.33}, "note": "Those two gases can't be in equilibrium together. In H₂, water sets a far lower potential for O, which wasn't calculated."}}], "level_(+1/−1)_from_the_conduction_edge_eV": {"r²SCAN": -0.33, "HSE06": -0.57, "DD-PBE0": -1.0, "HISS": -0.88, "HSE06, relaxed": -0.59}, "that_level_with_the_lower_forms_one_hop_away_eV": {"r²SCAN": -0.09, "HSE06": -0.26, "DD-PBE0": -0.7, "HISS": -0.6, "HSE06, relaxed": -0.29}, "stable_charge_at_the_conduction_edge,_before_any_hop": {"r²SCAN": "−1", "HSE06": "−1", "DD-PBE0": "−1", "HISS": "−1", "HSE06, relaxed": "−1"}, "those_methods_agree_on_it": true, "formation_energy_of_this_site's_vacancy_with_no_H,_before_any_settling_elsewhere,_by_charge_eV": {"+2": {"r²SCAN": 4.33, "HSE06": 4.67, "DD-PBE0": 5.68, "HISS": 5.91, "HSE06, relaxed": 4.73}, "0": {"r²SCAN": 3.91, "HSE06": 3.7, "DD-PBE0": 3.77, "HISS": 4.09, "HSE06, relaxed": 3.7}}, "energy_of_filling_it_from_H₂,_for_each_H,_with_electrons_at_the_conduction_edge_eV": {"from charge 0 to +1": {"r²SCAN": 0.03, "HSE06": 0.37, "DD-PBE0": 0.81, "HISS": 0.68, "HSE06, relaxed": 0.39}, "from charge +2 to +1": {"r²SCAN": -0.4, "HSE06": -0.59, "DD-PBE0": -1.1, "HISS": -1.14, "HSE06, relaxed": -0.63}}, "repeats": [{"method": "Exact exchange with RPA correlation in our DFT code, on r²SCAN's orbitals, with a screening cutoff of 200 eV and at the same k-point and structures. The program warns of so coarse a mesh, but in one InGaZnO₄ cell a 2×2×2 one moved a level and two barriers by under 0.01 eV (about 1% of a barrier). The gap and the edge are G₀W₀'s, on r²SCAN, with a 2×2×2 mesh and a screening cutoff of 100 eV, and the images' correction is r²SCAN's.", "cell's_gap_eV": 3.32, "level_(+1/−1)_from_the_conduction_edge_eV": -0.97}], "notes": ["At charge −1, the film doesn't go back once the defect is undone, but in r²SCAN stays 0.32 eV over where it began."], "note_on_the_runs": "A run of rough relaxations has up to four, with the time of all and the steps of the longest.", "run_times": ["rough r²SCAN relaxations of a search, in our DFT code, 25 runs (171 atoms): 49 to 814 s each on 8 vCPUs (AMD EPYC).", "relaxations with a learned potential, and not DFT, 2 runs (171 atoms): 4 to 9 s each on one shared H100.", "rough r²SCAN relaxations of a search, in our DFT code, 21 runs (171 atoms): 165 to 1,517 s each on 4 vCPUs (AMD EPYC, Intel Xeon).", "r²SCAN relaxation and single point, in our DFT code, 6 runs (171 atoms): 217 to 323 s each on 8 vCPUs (AMD EPYC).", "single points in HSE06, DD-PBE0, HISS, with the search for lower states, in our DFT code, 4 runs (171 atoms): 46 to 95 s each on one H200.", "HSE06 relaxation and single point, in our DFT code, 4 runs (171 atoms): 23 to 48 s each on one H200.", "r²SCAN force constants by finite differences, in our DFT code, 3 runs (171 atoms): 179 to 214 s each on 8 vCPUs (AMD EPYC).", "the molecule O₂ in each method, in our DFT code (2 atoms): 88 s on one H200.", "the molecule H₂ in each method, in our DFT code (2 atoms): 43 s on one H200.", "single point with r²SCAN, then GW, in our DFT code (171 atoms): 41 s on one H200.", "single point with r²SCAN, then the RPA, in our DFT code, 2 runs (171 atoms): 94 to 97 s each on one H200.", "single points in r²SCAN, HSE06, DD-PBE0, HISS, with the search for lower states, in our DFT code (171 atoms): 123 s on one H200.", "single points in HSE06, with the search for lower states, in our DFT code (171 atoms): 34 s on one H200."]}